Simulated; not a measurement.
{"formula": "YScAu2Ga2", "space_group": "P-3m1", "property": "plasma frequency and Fermi velocity", "method": {"name": "r²SCAN", "program": "The DFT code and BoltzTraP2 26.3.1", "known_error": "In our tests on 28 metals, its plasma frequencies missed the measured ones by 13% in the median and were mostly too high, most of all in the magnets Fe and FeSn, at 1.7 and 2.6 times the measured."}, "notes": ["BoltzTraP2 interpolated the bands from 238 irreducible k-points. The sums over the Fermi surface are at 300 K, without spin–orbit coupling. The plasma frequency is Drude's, unscreened. All electrons are taken to have one mean free path λ, which isn't calculated. Correlations that make electrons heavier are left out."], "values": {"plasma_frequency_eV": 4.34, "rms_fermi_velocity_1e5_m_per_s": 6.49, "resistivity_times_mean_free_path_1e-16_ohm_m2": 18.1, "lowest_plasma_frequency_eV": 4.18, "highest_plasma_frequency_eV": 4.42, "resistivity_times_mean_free_path_along_best_axis_1e-16_ohm_m2": 16.4, "resistivity_times_mean_free_path_along_worst_axis_1e-16_ohm_m2": 19.1}, "structure": {"cell": {"a": 4.434, "c": 6.888}, "sites": [["Y", "1a", 0, 0, 0], ["Sc", "1b", 0, 0, 0.5], ["Au", "2d", "1/3", "2/3", 0.2796], ["Ga", "2d", "1/3", "2/3", 0.7163]], "relaxed_in": "r²SCAN", "starting_structure": "a calculated one from the Alexandria database"}, "ground_state": {"method": "r²SCAN", "program": "dft", "energy_above_hull_meV_per_atom": 6, "magnetic_order": "none"}, "notes_on_the_results": {"notes": ["The plasma frequency is 4.42 eV in the ab plane and 4.18 along c, with a root mean square of 4.34. On their own k-mesh, these sums have 0.33 states per eV and atom at the Fermi level.", "The resistivity times λ is 19.1 × 10⁻¹⁶ Ω m² in the ab plane and 16.4 along c, with a harmonic mean of 18.1."]}, "run_times": {"this_property": ["r²SCAN single point with band energies, 2 runs (6 atoms, 450 k-points): 12 s (bands at 82 k-points) and 18 s (bands at 238 k-points) on 4 vCPUs (AMD EPYC).", "r²SCAN single point with band energies (6 atoms, 450 k-points, bands at 320 k-points): 12 s on 16 vCPUs (AMD EPYC).", "BoltzTraP2, band interpolation and Boltzmann transport, 2 runs (6 atoms, 6 bands): 8 s (82 irreducible k-points) and 10 s (238 irreducible k-points) on 4 vCPUs (Intel Xeon).", "Together these used 6.4 vCPU-minutes."]}}